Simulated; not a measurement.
{"material": "amorphous Hf₅₀Mg₅₀ oxide", "family": "amorphous high-κ oxides", "design": {"base": "Hf", "second": "Mg", "second_percent": 50, "third": null, "third_percent": 0, "fourth": null, "fourth_percent": 0, "nitrogen": 0}, "nominal_atomic_percent": {"Hf": 20.0, "Mg": 20.0, "O": 60.0}, "method": "One cell of this glass, which learned potentials quenched from the melt and DFT then relaxed. One cell's values scatter about the glass's. Springs kept the hot anions from pairing. So fast a quench leaves more disorder than a real glass has, and the composition may really crystallise or unmix. VASP then calculated the cells in r²SCAN+rVV10 at one k-point, without spin. A cell counts as relaxed if no force is over 0.15 eV/Å. A learned potential proposes how the ions follow a strain or a field, and directions in which it slides are pinned. That can leave one cell's modulus a fifth too high. The moduli are Voigt's averages, an upper bound. Neighbours are counted within 1.32 times the cation's usual distance to its three nearest anions, and their means are over the cations. The mean bond length averages each kind of bond's median. The formation energy is from the elements' crystals and molecules, whose runs had their own cutoff and k-meshes, with no correction. The electrons' responses are plain r²SCAN's. The spectrum is of independent electrons on a finer mesh, with the empty bands raised by HSE06's shift. Tauc's line is fitted where α is 30,000 to 200,000 per cm, and no gap is given where it ends well below the cells' lowest transitions. The index is at 633 nm, from ε∞ in a finite field, with that spectrum's dispersion.", "check_against_measurements": {"summary": "Against measurements on dense films and bulk glasses of oxides and oxynitrides, this method's mean error, and its root-mean-square error in a change, were: density 1% low and 5% (45 cases); Young's modulus 18% low and 21% (29 cases); index 1% high and 3% (34 cases); dielectric constant κ 3% low and 37% (76 cases); Tauc gap 13% low and 23% (31 cases, and 1 with no value). Over amorphous materials of all sorts, they were 1% high and 2% for 50 bond lengths, and 1% high and 13% for 53 coordination numbers. No formation energy or thermal conductivity was compared.", "properties": {"density": {"bar": "met", "least_change_taken_as_resolved": "12%"}, "Young's modulus": {"bar": "missed, with an error in a change of 21% (23% among films), against a bar of 11% and 64% for predicting no change", "least_change_taken_as_resolved": "26%"}, "refractive index": {"bar": "missed, with an error in a change of 4.1% among films, against a bar of 3.5% and 19% for predicting no change", "least_change_taken_as_resolved": "7%"}, "dielectric constant κ": {"bar": "missed, with an error in a change of 37% (45% among films), against a bar of 15% and 90% for predicting no change", "least_change_taken_as_resolved": "57%"}, "Tauc gap": {"bar": "missed, with an error in a change of 23%, against a bar of 9% and 39% for predicting no change", "least_change_taken_as_resolved": "26%"}, "mean bond length": {"bar": "missed, with an error in a change of 2.7% among films, against a bar of 2% and 22% for predicting no change", "least_change_taken_as_resolved": "4%"}, "mean coordination number": {"bar": "missed, with an error in a change of 13% (15% among films), against a bar of 10% and 69% for predicting no change", "least_change_taken_as_resolved": "17%"}}}, "atoms_in_the_cell": {"Hf": 20, "Mg": 20, "O": 60}, "density_g_per_cm3": 6.839, "youngs_modulus_gpa": 126.697, "mean_coordination": 5.45, "mean_bond_length_angstrom": 2.064, "formation_energy_ev_per_atom": -3.367, "bulk_modulus_gpa": 122.269, "shear_modulus_gpa": 47.727, "failures": [], "structure_from_the_learned_potential": {"cubic_cell_side_angstrom": 10.697, "positions_angstrom": {"Hf": [[0.307, 0.328, 5.689], [9.826, 5.722, 1.98], [3.917, 7.096, 3.657], [7.308, 0.362, 1.022], [2.039, 10.567, 2.897], [6.535, 1.558, 8.933], [1.753, 7.843, 0.615], [5.973, 6.242, 9.161], [6.898, 6.937, 1.638], [9.468, 6.647, 9.296], [3.5, 4.191, 4.748], [0.619, 5.45, 5.611], [2.331, 1.204, 8.65], [7.866, 4.025, 6.93], [0.194, 3.129, 3.2], [4.617, 9.199, 1.128], [8.175, 1.75, 3.967], [10.578, 3.249, 8.441], [4.092, 5.143, 0.876], [0.114, 0.594, 0.394]], "Mg": [[9.31, 8.587, 6.471], [1.648, 3.14, 0.366], [3.643, 10.241, 5.882], [5.074, 1.137, 3.525], [3.477, 6.955, 6.665], [7.065, 10.34, 6.061], [9.462, 0.52, 8.329], [4.192, 1.503, 0.366], [5.373, 2.354, 5.931], [1.945, 5.53, 9.068], [1.244, 8.181, 4.988], [10.0, 8.962, 2.448], [4.639, 9.385, 8.728], [7.249, 3.546, 1.511], [4.109, 3.58, 8.313], [7.414, 9.208, 9.073], [1.283, 9.041, 8.361], [6.14, 6.972, 5.824], [7.231, 8.832, 3.8], [8.55, 6.351, 4.505]], "O": [[8.63, 2.399, 8.247], [7.835, 10.581, 4.147], [2.975, 8.626, 2.454], [0.707, 7.623, 9.602], [4.758, 2.912, 4.084], [0.694, 1.59, 7.33], [0.686, 9.227, 6.559], [0.427, 9.672, 3.921], [5.962, 7.332, 3.702], [3.394, 8.416, 5.269], [7.782, 5.552, 8.54], [6.684, 1.662, 2.495], [1.834, 6.046, 7.184], [7.356, 2.59, 5.545], [5.296, 0.428, 5.366], [1.072, 1.544, 2.156], [10.16, 7.075, 5.524], [5.494, 10.61, 10.572], [7.772, 5.275, 2.391], [1.504, 3.735, 4.65], [7.467, 8.403, 5.725], [6.283, 10.409, 7.955], [6.128, 5.284, 0.417], [8.94, 8.292, 8.366], [6.39, 7.896, 10.203], [3.597, 3.282, 0.812], [4.775, 7.182, 1.53], [9.139, 10.622, 6.526], [2.371, 5.965, 0.289], [1.988, 6.412, 4.464], [10.129, 1.758, 4.541], [10.024, 5.02, 3.889], [5.152, 7.471, 7.714], [3.75, 5.219, 2.864], [0.43, 10.565, 9.238], [8.566, 7.632, 2.91], [4.199, 5.281, 9.258], [0.346, 7.269, 1.946], [9.933, 4.271, 6.754], [3.98, 0.283, 2.125], [6.585, 9.272, 1.861], [4.466, 5.893, 5.38], [9.208, 10.6, 1.504], [3.703, 3.251, 6.49], [1.991, 3.348, 8.917], [6.125, 3.227, 7.793], [2.228, 1.111, 10.596], [3.025, 10.153, 7.825], [0.988, 9.686, 1.277], [8.992, 2.861, 2.436], [3.377, 8.761, 10.29], [10.673, 5.059, 9.282], [0.484, 4.303, 1.558], [6.72, 2.245, 0.077], [4.345, 1.72, 8.993], [8.743, 6.676, 0.404], [7.379, 5.479, 5.752], [2.275, 0.502, 4.797], [8.123, 0.206, 9.788], [10.517, 2.389, 10.28]]}}, "structure_relaxed_by_dft": {"cubic_cell_side_angstrom": 10.679, "positions_angstrom": {"Hf": [[0.315, 0.334, 5.674], [9.802, 5.723, 1.976], [3.904, 7.078, 3.642], [7.3, 0.36, 1.029], [2.036, 10.544, 2.883], [6.531, 1.561, 8.931], [1.747, 7.829, 0.616], [5.961, 6.227, 9.145], [6.889, 6.936, 1.622], [9.463, 6.647, 9.271], [3.491, 4.182, 4.747], [0.61, 5.43, 5.595], [2.331, 1.207, 8.636], [7.851, 4.019, 6.929], [0.187, 3.125, 3.187], [4.617, 9.174, 1.113], [8.16, 1.739, 3.971], [10.563, 3.24, 8.422], [4.08, 5.137, 0.874], [0.107, 0.599, 0.395]], "Mg": [[9.298, 8.581, 6.451], [1.642, 3.136, 0.368], [3.639, 10.225, 5.869], [5.057, 1.134, 3.516], [3.47, 6.945, 6.659], [7.061, 10.315, 6.049], [9.447, 0.514, 8.311], [4.169, 1.486, 0.375], [5.362, 2.347, 5.928], [1.951, 5.499, 9.055], [1.237, 8.158, 4.988], [9.989, 8.948, 2.447], [4.636, 9.365, 8.701], [7.233, 3.525, 1.532], [4.1, 3.573, 8.311], [7.405, 9.192, 9.062], [1.281, 9.037, 8.351], [6.126, 6.956, 5.803], [7.224, 8.808, 3.787], [8.537, 6.352, 4.514]], "O": [[8.615, 2.392, 8.236], [7.829, 10.55, 4.134], [2.974, 8.611, 2.439], [0.695, 7.623, 9.593], [4.757, 2.91, 4.081], [0.698, 1.592, 7.315], [0.686, 9.215, 6.551], [0.429, 9.657, 3.917], [5.947, 7.316, 3.69], [3.383, 8.398, 5.254], [7.772, 5.555, 8.521], [6.666, 1.647, 2.498], [1.828, 6.026, 7.168], [7.345, 2.577, 5.555], [5.294, 0.423, 5.353], [1.064, 1.545, 2.151], [10.149, 7.065, 5.519], [5.497, 10.604, 10.56], [7.752, 5.264, 2.369], [1.496, 3.727, 4.638], [7.463, 8.376, 5.705], [6.285, 10.398, 7.945], [6.112, 5.286, 0.396], [8.929, 8.29, 8.343], [6.355, 7.896, 10.185], [3.591, 3.272, 0.805], [4.758, 7.157, 1.52], [9.125, 10.613, 6.504], [2.354, 5.948, 0.294], [1.987, 6.393, 4.447], [10.113, 1.756, 4.529], [10.0, 5.015, 3.88], [5.142, 7.466, 7.703], [3.744, 5.201, 2.86], [0.434, 10.555, 9.222], [8.561, 7.607, 2.904], [4.172, 5.287, 9.236], [0.351, 7.262, 1.949], [9.915, 4.267, 6.738], [3.971, 0.276, 2.116], [6.58, 9.242, 1.854], [4.455, 5.879, 5.38], [9.196, 10.58, 1.522], [3.681, 3.226, 6.492], [1.992, 3.343, 8.915], [6.107, 3.245, 7.803], [2.223, 1.107, 10.584], [3.026, 10.142, 7.805], [0.986, 9.672, 1.27], [8.965, 2.851, 2.437], [3.369, 8.75, 10.262], [10.653, 5.057, 9.255], [0.471, 4.297, 1.548], [6.739, 2.25, 0.083], [4.344, 1.714, 8.989], [8.729, 6.688, 0.392], [7.362, 5.461, 5.741], [2.28, 0.509, 4.781], [8.122, 0.202, 9.783], [10.5, 2.394, 10.26]]}}, "run_times": ["melt and quench on the learned potential PET-MAD-S 1.6 (with VASP's single points, to correct its pressure), 6 runs (100 atoms): 4,756 to 6,563 s each on 4 vCPUs (AMD EPYC).", "r²SCAN+rVV10 relaxation in VASP, 6 runs (100 atoms): 253 to 462 s each on 16 vCPUs (AMD EPYC, Intel Xeon).", "r²SCAN response to a field in VASP, 4 runs (100 atoms): 616 to 1,814 s each on 16 vCPUs (AMD EPYC, Intel Xeon).", "r²SCAN+rVV10 force constants in VASP, 4 runs (100 atoms): 693 to 1,079 s each on 16 vCPUs (AMD EPYC).", "r²SCAN+rVV10 elastic constants in VASP, 6 runs (100 atoms): 748 to 1,089 s each on 16 vCPUs (AMD EPYC, Intel Xeon).", "HSE06 levels in VASP, 4 runs (100 atoms): 142 to 311 s each on 16 vCPUs (AMD EPYC).", "r²SCAN optical spectrum in VASP, 4 runs (100 atoms): 419 to 803 s each on 16 vCPUs (AMD EPYC, Intel Xeon)."]}